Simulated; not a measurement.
{"step": "MoO2(NH2)* → MoO2* + NH2*", "face": "β-Mo₂N(001)", "about": "Part of a network of reactions for the thermal atomic layer deposition of Mo2N on itself. The slab was cut from the crystal at rev-vdW-DF2's lattice (a = 4.244, c = 7.987 Å), and is 10.3 Å thick, with its lowest 67% of atoms held and Mo and N outermost. In rev-vdW-DF2 it had the lowest surface energy of 12 endings with the film's own formula, of 8 low-index faces that aren't polar, each in its smallest cell. In rev-vdW-DF2's tests of this slab with Cl, CO and an adatom, a finer k-mesh than the energies' moved an energy of adsorption by up to 0.03 eV (1.3%), a wider cell (where the site was the same) by 0.01 eV (0.4%), and more held layers by 0.01 eV (0.6%), where the percentages are of those energies' mean size. In rev-vdW-DF2 3.5% of the bulk crystal's phonon modes are imaginary, down to 125i cm⁻¹, so it may distort, though this slab didn't. By that functional's static energies this ending would take up more N wherever the film is stable, so a lone fragment here binds to a face that would probably be partly covered. Vibrations are taken on a rigid slab, so by the reduced mass the stretch of a bond to one of its N, other than H's, can be a quarter or more too low. The film is taken to be this form of the crystal, though it may grow in another, or be amorphous.", "method": "Plane-wave PAW DFT in our DFT code. rev-vdW-DF2 made the structures and vibrations, from starts that learned potentials proposed, and r²SCAN+rVV10, optB88-vdW and RPBE are single points on those structures. optB88-vdW is close kin to rev-vdW-DF2, so their agreement shows little, and RPBE has no dispersion, so it binds large fragments too weakly. A star marks what is adsorbed. Each fragment is alone in its cell on a clean face, where a film that grows is crowded and rough. Energies are electronic, with no zero-point energy unless they say so. The slab is Mo72N36, with its lowest 72 atoms held, in a cell of 1.08 nm² by 25 Å, with a dipole correction. Its k-mesh is 2×2 shifted for structures and 3×3 shifted for energies, which are extrapolated from a Gaussian smearing of 0.2 eV. Each energy had a search for lower electronic states. rev-vdW-DF2's also tested for a magnet, and the other methods have spin only where it found one. Wavenumbers are with the slab held still, so by the reduced mass the stretch of a bond to one of its atoms is too low, by up to about half where that atom is much the lighter. Reactants and products are each at their lowest found, and apart, from runs that aren't among those timed here. Atoms count as bonded within 1.22 times the sum of their covalent radii plus 0.1 Å, and hollows of different stacking aren't told apart.", "search": "The learned potential PET-MAD began 18 scans and 40 guesses with the bonds half made, and refined the lowest, which it also tried at 24 other places. Another learned potential climbed from 32 copies of the lowest tops. DFT tried 2 of the lowest paths, and a lower one may exist. Moves between sites and conformers are taken to be faster than the step. One calculator jumped between all these structures, which is the likely cause of any warning on its trajectory's energy.", "known_errors": ["Against 15 barriers of small molecules on Ru, Rh, Ir and NiAl, derived from measurements (three are those of functionals that match molecular beams, one of them RPBE), the mean absolute error was 0.41 eV (46% of the mean size) in rev-vdW-DF2, 0.50 (55%) in r²SCAN+rVV10, 0.35 (39%) in optB88-vdW and 0.16 (18%) in RPBE. On average rev-vdW-DF2 put the 7 from the gas 0.56 eV (77%) too low, the 5 splittings on the surface 0.29 eV (31%) too low and the 3 recombinations 0.28 eV (22%) too high. In rev-vdW-DF2, 29 differences between them of over 0.2 eV (0.87 on average) were 58% off, and 86% had the right sign. So rev-vdW-DF2 missed our pass mark (0.2 eV and 25%, with differences under 50% off and 85% right in sign). RPBE met it. Trends between faces are barely tested. No measured case had a halogen, a precursor or a large ligand, or was on Mo or a silicide.", "In all 26 whole reactions that were checked against tabulated enthalpies (of metal halides, carbonyls and RuO₄), all four methods put the way from the gaseous precursor to the film too far uphill, by a mean 1.6 to 1.9 eV a molecule (47% to 57% of the mean size). Their spread doesn't show this error, and how it's shared among the steps is unknown.", "A random 162 steps were searched again on PET-MAD alone, about three times as hard and from another seed. In rev-vdW-DF2 its top was over 0.1 eV lower (about 14% of a typical barrier) in 24, and that much higher in 11. Only 10 of the lower ones were converged saddles that lead to the products, and those were at most 0.5 eV lower.", "As a test of the program alone, VASP made r²SCAN+rVV10 single points on the same structures for 1099 steps of smaller fragments without spin. Its barriers differed from our DFT code's by a mean 0.004 eV (0.6% of their mean size), and by at most 0.03."], "outcome": "The top is a saddle that was converged on DFT's forces, with a negative curvature along its mode. DFT relaxations from its two sides gave the structures before and after it. Those could stop at 0.05 eV/Å, so either may be a shelf and no true minimum.", "top_above_the_reactants_eV": {"rev-vdW-DF2": 0.66, "r²SCAN+rVV10": 0.65, "optB88-vdW": 0.63, "RPBE": 0.7, "range": "0.07 eV, 11% of their mean size (0.03 eV without RPBE)"}, "reaction_energy_eV": {"rev-vdW-DF2": -0.03, "r²SCAN+rVV10": -0.05, "optB88-vdW": 0.0, "RPBE": 0.05, "range": "0.10 eV, of values near zero (0.05 eV without RPBE)", "signs": "differ, but only by RPBE's"}, "rates": {"about": "By transition-state theory, at kT/h over the highest in free energy of the top and the two sides, with no tunnelling, diffusion or count of equivalent paths. Where two fragments meet, a constant is per site, and is to be multiplied by both coverages. The adsorbate's atoms vibrate harmonically on a rigid slab, with imaginary modes and those under 50 cm⁻¹ raised to that, which understates the entropy of what is loosely bound.", "°C": [200, 300, 400], "forward": {"rev-vdW-DF2_zero_point_change_to_the_top_eV": -0.05, "rev-vdW-DF2_prefactor_over_the_top_at_300_°C_per_s": "8.3e+12", "log10_rate_constant_per_s": {"rev-vdW-DF2": [6.3, 7.5, 8.4], "r²SCAN+rVV10": [6.4, 7.6, 8.5], "optB88-vdW": [6.6, 7.8, 8.6], "RPBE": [5.9, 7.2, 8.1], "range": [0.7, 0.6, 0.5], "range_without_RPBE": [0.3, 0.3, 0.2]}}, "backward": {"rev-vdW-DF2_zero_point_change_to_the_top_eV": -0.03, "rev-vdW-DF2_prefactor_over_the_top_at_300_°C_per_s": "8.5e+12", "log10_rate_constant_per_s": {"rev-vdW-DF2": [5.9, 7.1, 8.0], "r²SCAN+rVV10": [5.8, 7.1, 8.0], "optB88-vdW": [6.5, 7.6, 8.4], "RPBE": [6.2, 7.4, 8.3], "range": [0.7, 0.5, 0.4], "range_without_RPBE": [0.7, 0.5, 0.4]}}}, "in_rev-vdW-DF2": {"apart": {"MoO2(NH2)*": "Mo to 4 Mo; N to 1 Mo; O to 1 Mo (×2)", "MoO2*": "Mo to 4 Mo; O to 1 Mo (×2)", "NH2*": "N to 2 Mo"}, "along_the_path": {"before": {"eV_against_the_top_on_the_structures_mesh": -0.38, "parting_Mo1–N2_Å": 2.19, "bonded": "Mo to 4 Mo; N to 1 Mo; O to 1 Mo (×2)"}, "top": {"eV_against_the_top_on_the_structures_mesh": 0.0, "parting_Mo1–N2_Å": 3.06, "bonded": "Mo to 4 Mo; N to 1 Mo; O to 1 Mo (×2)"}, "after": {"eV_against_the_top_on_the_structures_mesh": -0.49, "parting_Mo1–N2_Å": 3.77, "bonded": "Mo to 4 Mo; N to 2 Mo; O to 1 Mo (×2)"}}, "at_the_top": {"bonds_to_the_slab_Å": {"Mo1–Mo(s)": [2.49, 2.71, 2.71, 3.02], "N2–Mo(s)": [2.03], "O5–Mo(s)": [2.02], "O6–Mo(s)": [2.02]}, "own_bonds_Å": {"N2–H3": 1.02, "N2–H4": 1.02, "Mo1–O5": 1.87, "Mo1–O6": 1.86}, "bader_charge_e": -1.34, "bader_charges_e": {"Mo1": 1.11, "N2": -1.14, "H3": 0.35, "H4": 0.38, "O5": -1.02, "O6": -1.01}, "work_function_eV": {"clean": 4.15, "with_it": 4.29}, "d_band_centre_of_the_bonded_atoms_when_clean_eV": -0.3, "largest_move_of_a_slab_atom_Å": 0.18, "wavenumbers_cm-1": "145i 106 143 193 201 236 241 376 402 468 491 523 663 682 691 1484 3364 3470", "structure_Å": "Mo1 0.00 0.00 1.55; N2 2.39 1.90 1.67; H3 2.08 2.64 2.30; H4 2.78 1.12 2.19; O5 1.51 -1.07 1.83; O6 -1.04 1.51 1.84; Mo(s) 1.74 1.69 -0.25; Mo(s) -1.24 -1.20 -0.24; Mo(s) -1.18 1.74 -0.16; Mo(s) 1.66 -1.27 -0.17"}}, "run_times": ["a search for a fragment's poses with the learned potential PET-MAD (114 atoms): 975 s on 16 vCPUs (AMD EPYC).", "a search for a step's saddles with the learned potential PET-MAD (114 atoms): 1,061 s on 16 vCPUs (Intel Xeon).", "rev-vdW-DF2 search for a saddle and its ends in our DFT code, with the learned potential PET-MAD choosing the steps (114 atoms): 878 s on 16 vCPUs (AMD EPYC).", "rev-vdW-DF2 relaxation of a slab in our DFT code (108 atoms): 56 s on 16 vCPUs (AMD EPYC).", "rev-vdW-DF2 single point on a slab in our DFT code, with a search for lower electronic states, 3 runs (108 to 114 atoms): 35 to 793 s each on 16 vCPUs (AMD EPYC, Intel Xeon).", "r²SCAN+rVV10 single point on a slab in our DFT code, with a search for lower electronic states, 2 runs (108 to 114 atoms): 203 to 332 s each on 16 vCPUs (AMD EPYC, Intel Xeon).", "optB88-vdW single point on a slab in our DFT code, with a search for lower electronic states, 2 runs (108 to 114 atoms): 86 to 247 s each on 16 vCPUs (Intel Xeon).", "RPBE single point on a slab in our DFT code, with a search for lower electronic states, 2 runs (108 to 114 atoms): 52 to 180 s each on 16 vCPUs (AMD EPYC, Intel Xeon).", "searches for saddles and their ends with a learned potential, and not DFT (114 atoms): 23 s on one shared H100.", "rev-vdW-DF2 force constants of an adsorbate by finite differences in our DFT code (114 atoms): 643 s on 16 vCPUs (AMD EPYC)."]}